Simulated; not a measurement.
{"formula": "La3Au4In2", "space_group": "C2/m", "property": "Mössbauer parameters", "of": {"nucleus": "197Au"}, "method": {"name": "r²SCAN", "program": "dft", "known_error": "Those of linear gold(I) were 11 to 38% too small, and those of square-planar gold(III) up to 1.9 mm/s off, most of all where the measured one is near zero."}, "notes": ["Spin–orbit coupling is left out, which can move the gradients at and beside Au and In. In our tests it moved some heavy elements' by next to nothing, and Bi's in Bi₂Se₃ by over half.", "The line was fitted to shifts from −1.47 to +2.45 mm/s, so one outside that range may be further off."], "structure": {"cell": {"a": 11.553, "b": 4.753, "c": 9.146, "beta": 115.5}, "sites": [["La", "2a", 0, 0, 0], ["La", "4i", 0.3572, 0, 0.3113], ["Au", "4i", 0.0782, 0, 0.4102], ["Au", "4i", 0.2806, 0, 0.9386], ["In", "4i", 0.3477, 0, 0.6794]], "relaxed_in": "r²SCAN", "starting_structure": "a calculated one from the Alexandria database"}, "values": {"sites": {"Au1": {"isomer_shift_mm_per_s": null, "quadrupole_splitting_mm_per_s": 2.35, "Vzz_1e21_V_per_m2": 22.0, "asymmetry": 0.21, "Vzz_axis": "towards a neighbouring In"}, "Au2": {"isomer_shift_mm_per_s": null, "quadrupole_splitting_mm_per_s": 4.45, "Vzz_1e21_V_per_m2": 41.8, "asymmetry": 0.15, "Vzz_axis": "at 82° to its shortest bond (to In)"}}}, "ground_state": {"method": "r²SCAN", "program": "dft", "energy_above_hull_meV_per_atom": 22, "magnetic_order": "none"}, "notes_on_the_results": {"notes": ["The parameters are for atoms at rest. Velocities are for the γ ray of 77.3 keV. The splitting has the sign of eQVzz, for the ground level's tabulated quadrupole moment Q of +547 mb (Stone, IAEA, INDC(NDS)-0833, 2021). A site's number counts its element's sites in the structure's order.", "At Au1 the isomer shift comes out as +4.24 mm/s.", "At Au2 the isomer shift comes out as +5.35 mm/s.", "By Löwdin's projections in the DFT code, Au1's d orbitals hold 9.59 electrons, and dxy + dx²−y² − (dxz + dyz)/2 − dz² is −0.02, with z along the axis of Vzz; Au2's d orbitals hold 9.60 electrons, and dxy + dx²−y² − (dxz + dyz)/2 − dz² is −0.02, with z along the axis of Vzz. These counts move charge from anions to cations, so they compare only between sites with like neighbours, and to about 0.03 electron. A positive imbalance makes Vzz more positive, but uneven p orbitals, which aren't counted, often outweigh it.", "The isomer shift is against a source in Pt, from the density at the nucleus by a straight line that is fitted to the measured shifts of 12 sites. It misses those by nearly a fifth of their range, so the shift isn't given as a value."]}, "run_times": {"this_property": ["r²SCAN single point with electric field gradients (9 atoms, 1,920 k-points): 2.5 min on 16 vCPUs (Intel Xeon).", "r²SCAN single point with electric field gradients on a coarser k-mesh as a check (9 atoms, 864 k-points): 3.4 min on 4 vCPUs (Intel Xeon).", "r²SCAN single point (9 atoms, 432 k-points): 19 s on 16 vCPUs (AMD EPYC).", "Together these used 59 vCPU-minutes."]}}